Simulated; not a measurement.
{"material": "amorphous Sc₀.₆Mg₀.₄O₁.₃ on GaN", "family": "amorphous insulators on GaN and silicon carbide", "design": {"channel": "GaN", "host": "Sc", "guest": "Mg", "share": 0.4, "nitrogen": 0}, "what": "one cell of amorphous Sc₀.₆Mg₀.₄O₁.₃", "formula": "Mg20Sc30O65", "method": "Quenched from the melt with the learned potential PET-MAD, which also gave the vibrations, and relaxed with its cell in r²SCAN (our DFT code). The gap with vibrations is from one snapshot, so its difference from the gap at rest is noisy. A gap is at Γ. It passes over one filled level for every 20 anions, and up to as many empty ones that are spread over fewer than ten atoms. The optical permittivity is from r²SCAN in VASP.", "check_against_measurements": {"summary": "Barriers for holes were compared with 18 photoemission values from three groups, mostly of simple oxides on GaN. A change of insulator within one group's values was 0.63 eV off, against 1.03 eV for predicting no change, but among the metal oxides alone it was hardly better than predicting no change. Barriers for electrons failed the same check (1.6 eV off, no better than no change), and oxynitrides, the interface's own dipole and the other properties are unchecked.", "properties": {"barrier for holes": {"bar": "missed, with an error in a change of 0.63 eV, where 0.5 was allowed and predicting no change gives 1.03", "least_change_taken_as_resolved": "0.65 eV"}}, "failed": {"barrier for electrons": "an error in a change of 1.63 eV, against a bar of 0.50 and 1.60 for predicting no change"}}, "known_limit": "Against 12 measured cases on GaN and SiC, ten of this method's conduction edges were within about 0.8 eV, as often high as low. MgO's was about 3 eV too low, and that of an oxide of Al and Ti 1.5 eV too high. So a change in the barrier for electrons between insulators was no better than predicting none.", "caveats": ["By our own rule, a cell is partly crystallised if its cations' strongest Bragg peak is over half a perfect crystal's. Glassy ones have 0.15 to 0.4 of it, and some lie between.", "The hybrid's gaps of these glasses can miss those of real films by about 2 eV either way. Silica's is 9.9 eV against a measured 8.9 (Afanas'ev and Stesmans, 2000), and MgO's barriers on GaN are 2.3 eV for holes and 0.1 for electrons, against a measured 1.2 and 2.8 (Supardan and colleagues, 2019)."], "quench_ps": 13.8, "partly_crystallised": false, "density_g_cm3": 3.391, "optical_permittivity_zz": 3.727, "gap_ev": {"r2scan": 4.288, "hse06": 5.431, "dielectric_dependent_pbe0": 6.348, "dielectric_dependent_pbe0_with_vibrations": 5.967}, "cations": {"Mg": {"anions_around": 4.65, "median_bond_angstrom": 2.027}, "Sc": {"anions_around": 5.833, "median_bond_angstrom": 2.106}}, "largest_force_left_ev_angstrom": 0.049, "structure_from_learned_potential": {"lattice_angstrom": [[11.224, 0.0, 0.0], [0.0, 11.224, 0.0], [0.0, 0.0, 11.224]], "sites_fractional": [["O", 0.4846, 0.0305, 0.0888], ["O", 0.9263, 0.4964, 0.9485], ["Sc", 0.7407, 0.8889, 0.9589], ["O", 0.4294, 0.5582, 0.1733], ["Sc", 0.4711, 0.8613, 0.0277], ["Mg", 0.4133, 0.1187, 0.2278], ["Mg", 0.6194, 0.0503, 0.7748], ["Sc", 0.3535, 0.8718, 0.3582], ["O", 0.2531, 0.1723, 0.848], ["Sc", 0.953, 0.2925, 0.4291], ["O", 0.6029, 0.1491, 0.2555], ["Sc", 0.1339, 0.9714, 0.8064], ["Sc", 0.3317, 0.1768, 0.6854], ["O", 0.8645, 0.7659, 0.0309], ["Mg", 0.1636, 0.4134, 0.6001], ["Sc", 0.4512, 0.6091, 0.3437], ["Mg", 0.4621, 0.3869, 0.5955], ["O", 0.1582, 0.5167, 0.1526], ["O", 0.5768, 0.8973, 0.8766], ["Mg", 0.4391, 0.5737, 0.9348], ["O", 0.7448, 0.7237, 0.8262], ["Mg", 0.0406, 0.0563, 0.3715], ["O", 0.6456, 0.971, 0.4178], ["Mg", 0.609, 0.5247, 0.1426], ["O", 0.2151, 0.813, 0.7208], ["O", 0.9899, 0.9904, 0.5289], ["Mg", 0.3889, 0.3879, 0.1267], ["Sc", 0.7474, 0.287, 0.6045], ["O", 0.468, 0.5497, 0.519], ["O", 0.3195, 0.8288, 0.5281], ["O", 0.57, 0.2802, 0.4897], ["O", 0.2987, 0.3006, 0.5622], ["O", 0.7866, 0.89, 0.5967], ["Mg", 0.2861, 0.7565, 0.8703], ["O", 0.0915, 0.764, 0.1545], ["O", 0.3121, 0.4613, 0.9716], ["O", 0.6078, 0.5192, 0.9387], ["O", 0.5758, 0.3558, 0.1338], ["O", 0.0563, 0.7337, 0.5327], ["Sc", 0.5965, 0.1902, 0.0655], ["Sc", 0.8573, 0.708, 0.2071], ["Sc", 0.6452, 0.8079, 0.496], ["Sc", 0.1304, 0.4778, 0.9821], ["Sc", 0.1099, 0.223, 0.1761], ["O", 0.1391, 0.6511, 0.8996], ["O", 0.5162, 0.7754, 0.3593], ["O", 0.7967, 0.8462, 0.3038], ["O", 0.1524, 0.9126, 0.358], ["Sc", 0.6665, 0.5146, 0.4992], ["O", 0.0557, 0.4406, 0.4632], ["Sc", 0.156, 0.9369, 0.1621], ["Mg", 0.1032, 0.734, 0.3504], ["Sc", 0.3314, 0.0825, 0.9906], ["O", 0.5276, 0.8092, 0.6277], ["O", 0.7943, 0.3207, 0.7889], ["O", 0.6032, 0.5021, 0.3295], ["O", 0.4119, 0.2377, 0.0264], ["O", 0.3252, 0.8664, 0.1767], ["Sc", 0.6519, 0.9335, 0.2308], ["Mg", 0.5802, 0.7483, 0.7817], ["O", 0.3716, 0.7143, 0.0094], ["Sc", 0.1021, 0.6702, 0.7062], ["O", 0.0163, 0.0696, 0.1821], ["Sc", 0.5636, 0.3181, 0.309], ["O", 0.3846, 0.294, 0.2828], ["O", 0.279, 0.6819, 0.3324], ["O", 0.6347, 0.4315, 0.6592], ["O", 0.1218, 0.2088, 0.3649], ["Sc", 0.031, 0.7758, 0.973], ["O", 0.4426, 0.3245, 0.7582], ["O", 0.3415, 0.936, 0.8726], ["O", 0.748, 0.016, 0.1006], ["Sc", 0.5574, 0.0992, 0.4957], ["Mg", 0.8662, 0.4054, 0.0975], ["O", 0.9933, 0.8241, 0.786], ["O", 0.0995, 0.3003, 0.0143], ["Mg", 0.2878, 0.2177, 0.4098], ["O", 0.2481, 0.1022, 0.1488], ["O", 0.8086, 0.4083, 0.4752], ["O", 0.7959, 0.2493, 0.0583], ["Sc", 0.2701, 0.6678, 0.1515], ["Mg", 0.776, 0.6111, 0.9617], ["Mg", 0.9346, 0.5783, 0.4947], ["Sc", 0.8828, 0.0555, 0.6695], ["Mg", 0.8262, 0.9678, 0.4393], ["Mg", 0.8003, 0.1783, 0.8987], ["Mg", 0.0558, 0.4814, 0.2882], ["O", 0.7869, 0.0153, 0.8353], ["O", 0.0937, 0.3841, 0.7694], ["O", 0.129, 0.9262, 0.9796], ["Sc", 0.8502, 0.7545, 0.6884], ["Mg", 0.3406, 0.3181, 0.8927], ["O", 0.7787, 0.5604, 0.1352], ["O", 0.4725, 0.0677, 0.661], ["Sc", 0.9273, 0.4401, 0.7809], ["O", 0.6236, 0.8102, 0.1018], ["O", 0.9622, 0.3366, 0.2333], ["O", 0.6203, 0.1939, 0.887], ["O", 0.7565, 0.6623, 0.5296], ["O", 0.7029, 0.1165, 0.624], ["Mg", 0.0909, 0.2331, 0.855], ["Sc", 0.3706, 0.6661, 0.6134], ["O", 0.3929, 0.0589, 0.3947], ["O", 0.2302, 0.0294, 0.6497], ["O", 0.9386, 0.5857, 0.6804], ["Sc", 0.3793, 0.915, 0.6846], ["O", 0.9165, 0.2268, 0.5929], ["O", 0.9652, 0.6268, 0.3233], ["Sc", 0.8478, 0.1362, 0.1882], ["Sc", 0.1413, 0.8911, 0.547], ["Sc", 0.6126, 0.3712, 0.8278], ["O", 0.4233, 0.6689, 0.7854], ["O", 0.2306, 0.5672, 0.6412], ["O", 0.8691, 0.1254, 0.3643], ["O", 0.0077, 0.0966, 0.7985]]}, "structure_after_r2scan": {"lattice_angstrom": [[11.236, -0.005, -0.138], [-0.005, 11.199, -0.005], [-0.138, -0.005, 11.19]], "sites_fractional": [["O", 0.4814, 0.0201, 0.0978], ["O", 0.9287, 0.4979, 0.9469], ["Sc", 0.7398, 0.8913, 0.9571], ["O", 0.4278, 0.5596, 0.1746], ["Sc", 0.4722, 0.8591, 0.018], ["Mg", 0.4111, 0.1263, 0.2265], ["Mg", 0.6213, 0.0525, 0.772], ["Sc", 0.3514, 0.8756, 0.3549], ["O", 0.2563, 0.1685, 0.8514], ["Sc", 0.952, 0.2933, 0.4319], ["O", 0.6001, 0.1557, 0.2595], ["Sc", 0.1359, 0.9673, 0.8049], ["Sc", 0.3339, 0.1752, 0.6881], ["O", 0.8644, 0.7698, 0.0233], ["Mg", 0.1658, 0.4107, 0.6038], ["Sc", 0.4528, 0.6124, 0.3424], ["Mg", 0.463, 0.3879, 0.5982], ["O", 0.1585, 0.5159, 0.151], ["O", 0.5759, 0.8977, 0.8687], ["Mg", 0.439, 0.5698, 0.931], ["O", 0.7462, 0.7231, 0.8213], ["Mg", 0.039, 0.057, 0.373], ["O", 0.6464, 0.9716, 0.4137], ["Mg", 0.6128, 0.5279, 0.1428], ["O", 0.218, 0.8095, 0.7171], ["O", 0.9909, 0.9911, 0.5296], ["Mg", 0.3865, 0.39, 0.1301], ["Sc", 0.7472, 0.2885, 0.6065], ["O", 0.4685, 0.5509, 0.5181], ["O", 0.3209, 0.8324, 0.5257], ["O", 0.5706, 0.2844, 0.4906], ["O", 0.3005, 0.2993, 0.5652], ["O", 0.7872, 0.8921, 0.5952], ["Mg", 0.2869, 0.7513, 0.8677], ["O", 0.075, 0.7635, 0.1554], ["O", 0.3145, 0.4555, 0.9716], ["O", 0.6092, 0.5216, 0.938], ["O", 0.5723, 0.359, 0.1325], ["O", 0.0577, 0.733, 0.5322], ["Sc", 0.5945, 0.188, 0.07], ["Sc", 0.8713, 0.7129, 0.2015], ["Sc", 0.6439, 0.8103, 0.4963], ["Sc", 0.132, 0.4746, 0.9785], ["Sc", 0.1055, 0.2219, 0.1786], ["O", 0.1404, 0.6501, 0.8997], ["O", 0.5159, 0.7813, 0.3526], ["O", 0.8024, 0.8504, 0.2955], ["O", 0.1505, 0.912, 0.358], ["Sc", 0.6662, 0.5158, 0.5016], ["O", 0.0571, 0.439, 0.4659], ["Sc", 0.1463, 0.935, 0.1641], ["Mg", 0.1054, 0.731, 0.353], ["Sc", 0.3224, 0.0727, 0.9987], ["O", 0.5276, 0.8072, 0.6249], ["O", 0.7946, 0.3186, 0.7928], ["O", 0.6054, 0.5067, 0.3297], ["O", 0.4079, 0.227, 0.0409], ["O", 0.3121, 0.8605, 0.1736], ["Sc", 0.6484, 0.9275, 0.2271], ["Mg", 0.5816, 0.7442, 0.7784], ["O", 0.3741, 0.7103, 0.0085], ["Sc", 0.1032, 0.6676, 0.703], ["O", 0.0095, 0.0694, 0.184], ["Sc", 0.5618, 0.3243, 0.3097], ["O", 0.382, 0.2995, 0.2864], ["O", 0.2795, 0.681, 0.333], ["O", 0.6364, 0.4334, 0.6624], ["O", 0.121, 0.209, 0.3675], ["Sc", 0.0297, 0.7755, 0.9675], ["O", 0.4452, 0.3256, 0.7632], ["O", 0.3415, 0.932, 0.8753], ["O", 0.7372, 0.0227, 0.0982], ["Sc", 0.5594, 0.1019, 0.4905], ["Mg", 0.8687, 0.4095, 0.0976], ["O", 0.9966, 0.8244, 0.7827], ["O", 0.0967, 0.2974, 0.0153], ["Mg", 0.2879, 0.2189, 0.4107], ["O", 0.2417, 0.0994, 0.1552], ["O", 0.8094, 0.411, 0.4788], ["O", 0.7925, 0.2546, 0.0627], ["Sc", 0.2706, 0.6681, 0.1496], ["Mg", 0.7767, 0.6137, 0.9603], ["Mg", 0.9333, 0.5745, 0.4922], ["Sc", 0.8844, 0.0568, 0.6696], ["Mg", 0.8267, 0.967, 0.4367], ["Mg", 0.7963, 0.1795, 0.905], ["Mg", 0.0602, 0.4799, 0.2896], ["O", 0.7889, 0.0186, 0.8361], ["O", 0.0953, 0.3862, 0.7744], ["O", 0.1301, 0.927, 0.9799], ["Sc", 0.8504, 0.753, 0.6853], ["Mg", 0.3498, 0.3094, 0.9003], ["O", 0.7835, 0.5646, 0.1337], ["O", 0.4739, 0.0682, 0.658], ["Sc", 0.9276, 0.4387, 0.78], ["O", 0.6262, 0.8068, 0.0935], ["O", 0.9622, 0.3368, 0.2352], ["O", 0.6171, 0.1932, 0.8902], ["O", 0.7551, 0.6651, 0.5289], ["O", 0.7028, 0.1179, 0.622], ["Mg", 0.094, 0.2312, 0.8548], ["Sc", 0.3682, 0.6674, 0.6089], ["O", 0.393, 0.0616, 0.3927], ["O", 0.2335, 0.0278, 0.6513], ["O", 0.9389, 0.5841, 0.6787], ["Sc", 0.3838, 0.9144, 0.6862], ["O", 0.9168, 0.2304, 0.5981], ["O", 0.9685, 0.6236, 0.3243], ["Sc", 0.843, 0.1383, 0.1911], ["Sc", 0.1424, 0.8915, 0.5466], ["Sc", 0.6157, 0.372, 0.8305], ["O", 0.4239, 0.6683, 0.7827], ["O", 0.2317, 0.5655, 0.6407], ["O", 0.8681, 0.1283, 0.3674], ["O", 0.0137, 0.0934, 0.7951]]}, "run_times": ["r²SCAN and HSE06 on the channel's crystal in our DFT code (4 atoms): 11 s on 16 vCPUs (Intel Xeon).", "melt, quench and vibrations of the glass with PET-MAD, 6 runs (115 atoms): 2,374 to 2,617 s each on 4 vCPUs (AMD EPYC).", "r²SCAN relaxation of the glass in our DFT code, 6 runs (115 atoms): 91 to 563 s each on 16 vCPUs (AMD EPYC, Intel Xeon).", "levels of the glass in our DFT code, once with HSE06 and twice with dielectric-dependent PBE0, 6 runs (115 atoms): 310 to 725 s each on 16 vCPUs (AMD EPYC, Intel Xeon).", "melt and quench of the insulator on the channel with PET-MAD, 10 runs (292 atoms): 1,221 to 3,760 s each on 16 vCPUs (AMD EPYC).", "r²SCAN relaxation of the stack in our DFT code, 10 runs (382 atoms): 270 to 873 s each on 16 vCPUs (AMD EPYC, Intel Xeon)."]}